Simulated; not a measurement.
{"formula": "YMn2SiN", "space_group": "Cmcm", "property": "vacancy", "of": {"defect": "N vacancy", "charge": 0}, "method": {"name": "r²SCAN supercell, relaxed in a fixed cell", "program": "dft", "known_error": "In 25 pure metals the vacancy's energy was 0.3 eV from the measured one on average and up to 1.1 eV off; no alloy or metallic compound was checked, and of magnetic compounds only two oxides, whose O vacancies were 0.3 and 0.9 eV too high."}, "notes": ["It is in an antiferromagnetic supercell of 80 atoms that repeats every 10.0 Å.", "In the compound the chemical potential of N is at most its element's, and wherever it is lower, the vacancy costs less by as much.", "The remaining notes are on the crystal's structure and ground state.", "r²SCAN can give a metal moments that are too large, or that the real one lacks, and can choose the wrong order."], "structure": {"cell": {"a": 3.497, "b": 11.38, "c": 7.136}, "sites": [["Y", "4c", 0, 0.4641, 0.25], ["Mn", "8f", 0, 0.1616, 0.0518], ["Si", "4c", 0, 0.7375, 0.25], ["N", "4a", 0, 0, 0]], "relaxed_in": "r²SCAN", "starting_structure": "a calculated one from the Alexandria database"}, "values": {"formation_energy_with_its_atom_put_in_its_element_eV": 3.32, "the_same_with_no_atom_moved_eV": 3.52, "element_as": "N₂ molecules", "change_of_net_moment_muB": 0.0}, "ground_state": {"method": "r²SCAN", "program": "dft", "energy_above_hull_meV_per_atom": 88, "magnetic_order": "antiferromagnetic"}, "notes_on_the_results": {"notes": ["Relaxing moves the nearest atoms: 2 Mn by 0.07 Å inwards.", "A learned potential (PET-OMat) gave DFT its first guess, and found no other low minimum by pushing the atoms around this vacancy."]}, "run_times": {"this_property": ["The learned potential PET-OMat, relaxations of a supercell with a vacancy (79 atoms, 1 defect position): 45 s on 16 vCPUs (AMD EPYC).", "r²SCAN relaxation in a fixed cell, 2 runs (16 k-points, spin-polarised): 62 s (80 atoms, 4 steps) and 85 s (79 atoms, 5 steps) on 16 vCPUs (AMD EPYC).", "r²SCAN single point, 3 runs (spin-polarised): from 33 s (20 atoms, 576 k-points) to 5.4 min (79 atoms, 144 k-points) on 16 vCPUs (AMD EPYC), summing to 7.0 min.", "r²SCAN single point (20 atoms, 64 k-points, spin-polarised): 34 s on 4 vCPUs (Intel Xeon).", "Together these used 2.8 vCPU-hours.", "Its runs, timed or not, include those on the perfect crystal, but not any shared ones behind its element's energy."]}}